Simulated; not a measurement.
{"formula": "Ti4Ga3", "space_group": "P6_3/m", "property": "Bader charges", "method": {"name": "r²SCAN, with Bader's analysis of the density", "program": "our DFT code", "known_error": "In our tests on over 100 crystals, our DFT code's and VASP's mean charges of an element differed by 0.01 e in the median, and by about 0.3 e at most, in perchlorates, where our DFT code's match a calculation with all the electrons."}, "notes": ["Sites are numbered by element in the order of the structure's list, and are given only where an element's atoms differ by 0.05 e or more.", "A Bader charge is not an oxidation state: in a salt it's usually smaller, and in an alloy it also counts how the atoms share the space.", "Our own script averages the atoms' charges, and gives any maximum of the density on a bond between two like atoms of a non-metal or metalloid to those atoms.", "Electrons between the atoms, as in an electride, count as an atom's unless the density has a maximum there."], "values": {"mean_charges_e": {"Ti": 0.8, "Ga": -1.07}, "charges_of_unlike_sites_e": {"Ti1": 1.08, "Ti2": 0.71}, "mean_basin_volumes_Å3": {"Ti": 13.1, "Ga": 19.8}}, "structure": {"cell": {"a": 7.62, "c": 4.449}, "sites": [["Ti", "2c", "1/3", "2/3", 0.25], ["Ti", "6h", 0.0117, 0.2317, 0.25], ["Ga", "6h", 0.4585, 0.3818, 0.25]], "relaxed_in": "r²SCAN", "starting_structure": "a calculated one from the Open Quantum Materials Database"}, "ground_state": {"method": "r²SCAN", "program": "our DFT code", "energy_above_hull_meV_per_atom": 130, "magnetic_order": "none"}, "run_times": {"this_property": ["Our DFT code, r²SCAN single point with Bader charges (14 atoms, 539 k-points): 28 s on 16 vCPUs (Intel Xeon)."]}}